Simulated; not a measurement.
{"formula": "Ta2V3Ge", "space_group": "R-3m", "property": "plasma frequency and Fermi velocity", "method": {"name": "r²SCAN", "program": "The DFT code and BoltzTraP2 26.3.1", "known_error": "In our tests on 28 metals, its plasma frequencies missed the measured ones by 13% in the median and were mostly too high, most of all in the magnets Fe and FeSn, at 1.7 and 2.6 times the measured."}, "notes": ["BoltzTraP2 interpolated the bands from 670 irreducible k-points. The sums over the Fermi surface are at 300 K, without spin–orbit coupling. The plasma frequency is Drude's, unscreened. All electrons are taken to have one mean free path λ, which isn't calculated. Correlations that make electrons heavier are left out."], "caution": "The crystal's structure or ground state is in some doubt; see the notes after the results.", "values": {"plasma_frequency_eV": 3.14, "rms_fermi_velocity_1e5_m_per_s": 2.6, "resistivity_times_mean_free_path_1e-16_ohm_m2": 14.0, "lowest_plasma_frequency_eV": 3.09, "highest_plasma_frequency_eV": 3.22, "resistivity_times_mean_free_path_along_best_axis_1e-16_ohm_m2": 13.7, "resistivity_times_mean_free_path_along_worst_axis_1e-16_ohm_m2": 14.1}, "structure": {"cell": {"a": 4.958, "c": 12.636}, "sites": [["Ta", "6c", 0, 0, 0.3747], ["V", "9d", 0.5, 0, 0.5], ["Ge", "3a", 0, 0, 0]], "relaxed_in": "r²SCAN", "starting_structure": "a calculated one from the Alexandria database"}, "ground_state": {"method": "r²SCAN", "program": "dft", "energy_above_hull_meV_per_atom": 31, "magnetic_order": "none"}, "notes_on_the_results": {"notes": ["The plasma frequency is 3.09 eV in the ab plane and 3.22 along c, with a root mean square of 3.14. On their own k-mesh, these sums have 0.83 states per eV and atom at the Fermi level.", "The resistivity times λ is 14.1 × 10⁻¹⁶ Ω m² in the ab plane and 13.7 along c, with a harmonic mean of 14.0.", "The remaining notes are on the crystal's structure and ground state.", "Another structure of this formula, one from the Materials Project in space group P6_3/mmc, lies 14 meV per atom below the crystal."]}, "run_times": {"this_property": ["r²SCAN single point with band energies, 4 runs (6 atoms, 8×8×8 k-mesh): from 15 s (bands at 111 k-points) to 28 s (bands at 320 k-points) on 4 vCPUs (Intel Xeon), summing to 87 s.", "r²SCAN single point with band energies (6 atoms, 8×8×8 k-mesh, bands at 670 k-points): 17 s on 16 vCPUs (Intel Xeon).", "BoltzTraP2, band interpolation and Boltzmann transport, 3 runs (6 atoms, 5 bands): from 4 s (111 irreducible k-points) to 5 s (670 irreducible k-points) on 4 vCPUs (Intel Xeon), summing to 13 s.", "Together these used 11 vCPU-minutes."]}}